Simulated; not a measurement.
{"formula": "Pt3Ag", "space_group": "Pm-3m", "property": "orbital make-up of the electronic states", "method": {"name": "r²SCAN, with Löwdin's projections of the states", "program": "our DFT code", "known_error": "In our tests on 61 crystals, our DFT code and VASP agreed within 0.05 eV on a centre and 1 point on a share nine times in ten, but another choice of orbitals often changes a share by 10 to 60% of itself, and typically moves a centre by 0.1 eV, or by 0.3 for an early metal's d and 0.7 for a metal's p."}, "notes": ["Our DFT code projects the states on free atoms' orbitals, made orthogonal by Löwdin's method, and our own script averages over energy, so counts and shares are approximate.", "A shell's centre is the mean energy of the middle 80% of its filled states, over all its element's atoms, and its marks are the means around their 10% and 90% points. Its count includes its share of the bonds, so a formally empty shell has one too.", "Energies are from the Fermi level, and states are counted down to −12 eV. A shell may have gaps between its marks, so its centre is a mean and needn't be a level. Weight in a distant band can pull a mark far out, and the centre too.", "Densities of states are of both spins, and are converged to about 5%, except beside narrow peaks and in dips. Those at the Fermi level are averaged over about 0.1 eV, so beside a steep edge they take in its tail.", "The rest of the states lies in shells that aren't named, such as most elements' outer s, or in no orbital, as between the atoms. Most metals' empty p shells aren't projected on, so their neighbours' counts and shares take in part of that weight.", "These states are calculated without spin–orbit coupling, which would split Pt 5d.", "The remaining notes are on the crystal's structure and ground state.", "A real form can lie above another if it is made at high pressure or temperature. DFT can also misrank two forms, as r²SCAN puts rutile above anatase, and hcp Co above bcc."], "caution": "The crystal's structure or ground state is in some doubt; see the notes after the results.", "structure": {"cell": {"a": 3.968}, "sites": [["Pt", "3c", 0, 0.5, 0.5], ["Ag", "1a", 0, 0, 0]], "relaxed_in": "r²SCAN", "starting_structure": "a calculated one from the Materials Project"}, "values": {"filled_shells": {"Pt 5d": {"electrons_per_atom": 9.0, "centre_eV": -3.03, "lower_mark_eV": -5.8, "upper_mark_eV": -0.8}, "Ag 4d": {"electrons_per_atom": 9.8, "centre_eV": -4.47, "lower_mark_eV": -6.1, "upper_mark_eV": -1.8}}, "states_at_the_fermi_level_per_eV_per_atom": 0.81, "mean_states_per_eV_per_atom_in_ranges_from_the_fermi_level": {"−1.5 to 0 eV": 1.37, "−0.3 to 0 eV": 0.73, "0 to 0.3 eV": 0.92, "0 to 1.5 eV": 0.46}, "shares_at_the_fermi_level_percent": {"Pt 5d": 84, "Ag 4d": 4, "the rest": 13}, "states_at_the_fermi_level_per_eV_per_atom_of_its_element": {"Pt 5d": 0.9, "Ag 4d": 0.12}}, "ground_state": {"method": "r²SCAN", "program": "our DFT code", "energy_above_hull_meV_per_atom": 44, "magnetic_order": "none"}, "notes_on_the_results": {"notes": ["Within 1.5 eV of the Fermi level the density of states, per eV and atom and averaged over about 0.1 eV, is highest (2.30) at −0.90 eV. It stays above half of that from −1.43 to −0.58 eV. Within 1.5 eV of the Fermi level it is lowest (0.16) at the upper end of that range.", "The remaining notes are on the crystal's structure and ground state.", "Another structure of this formula, one from Alexandria in space group R-3m, lies 16 meV per atom below the crystal."]}, "run_times": {"this_property": ["Our DFT code, r²SCAN single point with density of states (4 atoms, 9×9×9 k-mesh, 17×17×17 k-mesh for the density of states): 17 s on 4 vCPUs (Intel Xeon)."]}}